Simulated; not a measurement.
{"formula": "MnIrS3", "space_group": "R-3", "property": "plasma frequency and Fermi velocity", "method": {"name": "r²SCAN", "program": "The DFT code and BoltzTraP2 26.3.1", "known_error": "In our tests on 28 metals, its plasma frequencies missed the measured ones by 13% in the median and were mostly too high, most of all in the magnets Fe and FeSn, at 1.7 and 2.6 times the measured."}, "notes": ["BoltzTraP2 interpolated the bands from 1551 irreducible k-points. The sums over the Fermi surface are at 300 K, without spin–orbit coupling. The plasma frequency is Drude's, unscreened. All electrons are taken to have one mean free path λ, which isn't calculated. Correlations that make electrons heavier are left out.", "These are the figures of the magnetic order that is given, and can change much with that order.", "The remaining notes are on the crystal's structure and ground state.", "Without a U, r²SCAN can turn an insulating sulfide or selenide with moments into a metal, as r²SCAN did GaV₄S₈ in our tests, though most such metals had no gap in HSE06 either.", "r²SCAN can give a metal moments that are too large, or that the real one lacks, and can choose the wrong order."], "caution": "The crystal's structure or ground state is in some doubt; see the notes after the results.", "values": {"plasma_frequency_eV": 1.79, "rms_fermi_velocity_1e5_m_per_s": 2.68, "resistivity_times_mean_free_path_1e-16_ohm_m2": 44.7, "lowest_plasma_frequency_eV": 1.54, "highest_plasma_frequency_eV": 1.9, "resistivity_times_mean_free_path_along_best_axis_1e-16_ohm_m2": 40.4, "resistivity_times_mean_free_path_along_worst_axis_1e-16_ohm_m2": 56.8, "spin_polarisation_of_current_percent": 100}, "structure": {"cell": {"a": 6.134, "c": 16.032}, "sites": [["Mn", "6c", 0, 0, 0.1453], ["Ir", "6c", 0, 0, 0.3436], ["S", "18f", 0.0152, 0.3135, 0.2523]], "relaxed_in": "r²SCAN", "starting_structure": "a calculated one from the Alexandria database"}, "ground_state": {"method": "r²SCAN", "program": "dft", "energy_above_hull_meV_per_atom": 106, "magnetic_order": "ferromagnetic"}, "notes_on_the_results": {"notes": ["The plasma frequency is 1.90 eV in the ab plane and 1.54 along c, with a root mean square of 1.79.", "The resistivity times λ is 40.4 × 10⁻¹⁶ Ω m² in the ab plane and 56.8 along c, with a harmonic mean of 44.7.", "The mean plasma frequency is 1.79 eV for the majority spin and 0.00 eV for the minority spin, which add in squares. In these sums the two spins have 0.30 and 0.00 states per eV and atom. With one relaxation time, the current's spin polarisation is 100%, in favour of the majority spin.", "The remaining notes are on the crystal's structure and ground state.", "The Mn ions lie on a symmetry axis and, by a rough count from the net moment, may have their d level partly filled, and no run started from a Jahn–Teller distortion that alternates from ion to ion. So r²SCAN could have missed a gap that needs such a distortion, or an order of the orbitals or charges."]}, "run_times": {"this_property": ["r²SCAN single point with band energies, 9 runs (10 atoms, 8×8×8 k-mesh, spin-polarised): from 14 s (bands at 74 k-points) to 34 s (bands at 320 k-points) on 16 vCPUs (AMD EPYC), summing to 3.9 min.", "BoltzTraP2, band interpolation and Boltzmann transport, 4 runs (10 atoms, 6 bands): from 3 s (74 irreducible k-points) to 13 s (1,551 irreducible k-points) on 4 vCPUs (AMD EPYC), summing to 24 s.", "Together these used 63 vCPU-minutes."]}}